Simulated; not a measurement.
{"material": "amorphous As₅Se₅₀Te₄₅", "nominal_atomic_percent": {"As": 5.0, "Se": 50.0, "Te": 45.0}, "how_its_cells_were_made": "A learned potential (a NEP) cooled 6 melts of about 100 atoms (starting temperature 1200 K) at 0.7 K/ps, under 0.3 GPa, and another, PET-MAD, annealed them. VASP, in r²SCAN+rVV10 without spin, then relaxed each glass's atoms and volume at 0 K. The melts were cooled under a load, which was chosen to bring six trial glasses near their measured densities. So fast a quench leaves more disorder than a real glass has, and the composition may really crystallise or unmix.", "cell": "Number 4 of 5. One cell's values scatter about the glass's.", "atoms_in_the_cell": {"As": 4, "Se": 50, "Te": 45}, "structure": {"method": "A learned potential's quench, last relaxed in r²SCAN+rVV10 by our DFT code.", "cubic_cell_side_angstrom": 14.884, "positions_angstrom": {"As": [[13.78, 10.2, 7.1], [7.73, 7.77, 7.5], [1.12, 5.67, 0.82], [9.08, 4.76, 8.53]], "Se": [[13.66, 6.8, 12.79], [0.1, 3.43, 11.46], [0.44, 3.23, 5.1], [5.89, 7.97, 14.82], [0.25, 7.6, 14.42], [6.89, 0.72, 6.07], [4.08, 5.46, 8.96], [6.43, 5.75, 3.38], [6.68, 11.51, 8.25], [2.59, 10.55, 1.48], [0.15, 5.78, 11.17], [7.33, 6.22, 9.38], [1.71, 2.92, 13.1], [10.87, 2.02, 11.04], [2.27, 14.86, 4.76], [4.7, 13.4, 1.72], [4.61, 12.55, 10.79], [11.11, 9.83, 1.71], [10.83, 9.87, 11.81], [4.03, 3.2, 5.02], [1.62, 0.83, 2.65], [0.4, 2.11, 0.01], [3.74, 11.24, 7.69], [9.1, 6.01, 6.45], [4.91, 5.16, 1.74], [0.73, 9.29, 5.93], [12.43, 8.11, 7.13], [5.92, 2.63, 14.23], [1.82, 5.49, 8.17], [5.88, 14.34, 3.57], [13.67, 11.81, 12.7], [5.41, 7.39, 6.67], [4.82, 11.0, 2.07], [7.29, 8.12, 12.95], [14.35, 14.38, 7.02], [11.54, 2.23, 14.87], [3.99, 0.06, 8.14], [7.72, 1.72, 8.59], [4.73, 2.22, 8.59], [12.29, 0.96, 1.85], [12.03, 6.54, 1.23], [11.44, 3.02, 7.17], [4.04, 4.92, 11.22], [7.95, 14.78, 2.52], [3.87, 9.37, 10.56], [8.68, 12.38, 9.25], [10.89, 5.81, 9.85], [14.61, 13.99, 12.76], [2.58, 13.42, 11.41], [10.66, 14.71, 11.97]], "Te": [[12.29, 11.88, 10.37], [2.83, 10.37, 13.8], [5.53, 8.06, 4.26], [9.47, 0.88, 14.19], [10.53, 11.38, 7.79], [6.3, 9.5, 9.89], [1.69, 14.79, 9.27], [6.45, 14.36, 11.01], [5.02, 2.39, 11.25], [1.69, 12.36, 4.74], [4.16, 11.18, 5.16], [2.39, 9.12, 8.2], [10.59, 5.85, 13.81], [13.24, 14.6, 9.32], [7.32, 11.37, 13.9], [10.23, 0.86, 8.35], [13.9, 4.17, 0.79], [8.85, 8.77, 4.53], [14.09, 5.42, 4.61], [1.05, 6.84, 3.23], [10.06, 3.16, 3.61], [7.84, 5.61, 12.5], [6.58, 14.02, 13.75], [8.37, 5.48, 0.5], [4.09, 1.43, 0.62], [10.39, 12.18, 2.45], [9.52, 0.26, 5.62], [8.11, 11.39, 4.14], [8.22, 2.54, 11.11], [14.82, 10.41, 9.52], [12.51, 13.64, 0.54], [10.72, 8.69, 8.94], [11.71, 9.02, 4.15], [14.73, 12.58, 1.68], [3.11, 3.27, 2.52], [10.08, 11.54, 13.63], [0.89, 3.16, 7.65], [3.49, 7.68, 14.02], [12.38, 12.07, 4.62], [12.65, 0.04, 5.08], [1.55, 13.54, 14.46], [10.28, 5.82, 2.93], [6.53, 3.15, 5.1], [8.04, 2.47, 1.58], [12.87, 4.38, 8.72]]}}, "density": {"method": "The volume that VASP's r²SCAN+rVV10 gave after the learned potential's quench.", "known_error": "It was about 4% under the measured density in 32 chalcogenide glasses and films.", "g_per_cm3": 5.03}, "thermal_conductivity": {"method": "Calculated by the harmonic theory of Allen and Feldman, in r²SCAN+rVV10 without spin, by our plane-wave PAW DFT code. That relaxed the cell's atoms again at its volume, to 0.003 eV/Å, and found its force constants by perturbation theory, at 300 eV and Γ. They were interpolated to 4×4×4 wavevectors. The long-ranged forces of the Born charges are left out in this cell, and the levels there are smeared by 0.05 eV. A mode's diffusivity sums its couplings to the others by the heat flux, and we gave that sum's delta function a Gaussian's standard deviation of 0.3 meV, which is four spacings of the lower half of the modes. The modes have Bose–Einstein statistics, and the structure is frozen at every temperature. Anharmonicity, the long free paths of sound waves, any electrons' heat and a film's interfaces are left out.", "known_error": "It usually reads low, and it failed its check on changes. For about 35 chalcogenide glasses and films at room temperature, it gave a median of about 0.75 of the measured value, and 0.6 to 1.15 for eight in ten. Most bulk selenides read about 0.7, as did Ge₂Sb₂Te₅, the best-measured film, while one laboratory's films and two Te-rich glasses mostly read high. It followed the changes among bulk Ge–Ga–Se glasses, but among like tellurides it did worse than assuming none. Other temperatures are unchecked, and many such glasses soften or crystallise below 600 K.", "cautions": ["Some of these results are doubtful; see the notes after them."], "at_300_k_w_per_m_k": 0.135, "along_x_y_and_z_at_300_k_w_per_m_k": [0.152, 0.117, 0.136], "by_temperature_w_per_m_k": {"100 K": 0.128, "150 K": 0.132, "200 K": 0.134, "250 K": 0.134, "300 K": 0.135, "400 K": 0.135, "500 K": 0.136, "600 K": 0.136}, "notes_on_the_results": {"cautions": ["In this cell, some interpolated modes away from Γ are imaginary, and are left out.", "Its response to a field was very uneven, or off by over 10% by the program's estimate, so it was run again without the field."]}}, "notes_on_the_results": {"remarks": ["One melt gave no relaxation. The relaxation stalled."]}, "run_times": ["r²SCAN+rVV10 relaxation, perturbation theory with a field and Allen–Feldman sums in our DFT code (99 atoms): 3,354 s on 16 vCPUs (AMD EPYC).", "r²SCAN+rVV10 relaxation, perturbation theory and Allen–Feldman sums in our DFT code (99 atoms): 2,719 s on 16 vCPUs (AMD EPYC)."]}